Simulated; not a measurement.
{"formula": "TlTcHBr6", "space_group": "P1", "property": "orbital make-up of the electronic states", "method": {"name": "r²SCAN+rVV10, with Löwdin's projections of the states", "program": "our DFT code", "known_error": "In our tests on 61 crystals, our DFT code and VASP agreed within 0.05 eV on a centre and 1 point on a share nine times in ten, but another choice of orbitals often changes a share by 10 to 60% of itself, and typically moves a centre by 0.1 eV, or by 0.3 for an early metal's d and 0.7 for a metal's p."}, "notes": ["Our DFT code projects the states on free atoms' orbitals, made orthogonal by Löwdin's method, and our own script averages over energy, so counts and shares are approximate.", "A shell's centre is the mean energy of the middle 80% of its filled states, over all its element's atoms, and its marks are the means around their 10% and 90% points. Its count includes its share of the bonds, so a formally empty shell has one too.", "Energies are from the valence-band top, and states are counted down to −12 eV, or −17 for Tl 6s, Tl 6p and Br 4p. A shell may have gaps between its marks, so its centre is a mean and needn't be a level. Weight in a distant band can pull a mark far out, and the centre too.", "The shares of the highest filled and the lowest empty state are means over any states that are degenerate with them. Those within 0.3 eV can differ, since a flatter band nearby can outweigh that state.", "The rest of the states lies in shells that aren't named, such as most elements' outer s, or in no orbital, as between the atoms. Most metals' empty p shells aren't projected on, so their neighbours' counts and shares take in part of that weight.", "These states are calculated without spin–orbit coupling, which would split Br 4p and Tl 6p.", "The remaining notes are on the crystal's structure and ground state.", "Without a U, the gap in r²SCAN+rVV10 of a compound with moments on an open d shell can be several times too narrow.", "r²SCAN+rVV10 can choose the wrong magnetic order, or give one to a crystal that really has none."], "caution": "The crystal's structure or ground state is in some doubt; see the notes after the results.", "values": {"filled_shells": {"Tl 6s": {"electrons_per_atom": 2.0, "centre_eV": -3.53, "lower_mark_eV": -4.8, "upper_mark_eV": -0.5}, "Tl 6p": {"electrons_per_atom": 0.8, "centre_eV": null, "lower_mark_eV": null, "upper_mark_eV": -0.7}, "Tc 4d": {"electrons_per_atom": 5.3, "centre_eV": -2.81, "lower_mark_eV": -4.2, "upper_mark_eV": -0.4}, "H 1s": {"electrons_per_atom": 0.6, "centre_eV": -6.17, "lower_mark_eV": -6.3, "upper_mark_eV": -4.4}, "Br 4p": {"electrons_per_atom": 5.3, "centre_eV": -2.08, "lower_mark_eV": -4.4, "upper_mark_eV": -0.5}}, "shares_within_0.3_eV_of_the_valence_band_top_percent": {"Br 4p": 68, "Tc 4d": 21, "Tl 6s": 9, "Tl 6p": 1, "the rest": 1}, "shares_within_0.3_eV_of_the_conduction_band_bottom_percent": {"Tc 4d": 76, "Br 4p": 20, "Tl 6p": 2, "the rest": 2}, "shares_of_the_highest_filled_state_percent": {"Br 4p": 71, "Tc 4d": 19, "Tl 6s": 8, "Tl 6p": 1, "the rest": 1}, "shares_of_the_lowest_empty_state_percent": {"Tc 4d": 76, "Br 4p": 18, "Tl 6p": 3, "H 1s": 1, "the rest": 2}}, "structure": {"cell": {"a": 6.481, "b": 7.111, "c": 7.404, "alpha": 60.73, "beta": 78.55, "gamma": 63.76}, "sites": [["Tl", "1a", 0, 0, 0], ["Tc", "1a", 0.1886, 0.215, 0.3736], ["H", "1a", 0.6971, 0.1975, 0.3914], ["Br", "1a", 0.4169, 0.8952, 0.6993], ["Br", "1a", 0.4272, 0.4437, 0.2978], ["Br", "1a", 0.4526, 1.002, 0.1754], ["Br", "1a", 0.9077, 0.4376, 0.5564], ["Br", "1a", 0.9424, 0.9735, 0.4783], ["Br", "1a", 0.9561, 0.5153, 0.0457]], "relaxed_in": "r²SCAN+rVV10", "starting_structure": "a calculated one from the Alexandria database"}, "ground_state": {"method": "r²SCAN+rVV10", "program": "our DFT code", "energy_above_hull_meV_per_atom": 52, "magnetic_order": "antiferromagnetic"}, "notes_on_the_results": {"notes": ["Part of Tl 6p lies far down, among the s bands, which pull its lower mark down to −14.5 eV, and can pull its centre too, which comes out at −4.61 eV, so neither is given as a value.", "The remaining notes are on the crystal's structure and ground state.", "The crystal's relaxation moved far from the starting structure.", "The crystal's strongest bonds, judged by their lengths, formed layers before its relaxation, and now form a three-dimensional network."]}, "run_times": {"this_property": ["Our DFT code, r²SCAN+rVV10 single point with density of states (18 atoms, 36 k-points, 392-point k-mesh for the density of states, spin-polarised): 5.8 min on 16 vCPUs (Intel Xeon)."]}}